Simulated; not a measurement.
{"formula": "CaTi2Pd9", "space_group": "P4/mmm", "property": "optical response and colour of a metal", "method": {"name": "r²SCAN", "program": "dft", "known_error": "In our tests on 21 metals, its reflectance near 633 nm missed the measured one by 4 percentage points in the median, but by 19 to 28 in copper, TiN and AuAl₂, and in an earlier test by 38 in VN."}, "notes": ["The spectrum is that of independent particles, without local fields or spin–orbit coupling. The free electrons' damping isn't calculated, but taken as 0.1 eV. The transitions between bands are smeared by 0.1 eV, and their lifetimes, which would smooth peaks and dips, are left out.", "A reflectance is a flat surface's at normal incidence, and the colour is that of its mirror reflection in daylight. They and ε are means over polarisations. The film is free-standing and has that mean ε, and the sunlight is AM1.5G. The sphere is far smaller than the wavelength, and a value for a range is a mean over photon energy. The dip is the lowest clear local minimum from 390 to 750 nm, and its place is only rough.", "The lowest plasmon is taken as the first energy at which ε₁ rises through zero with an ε₂ under 2, or under 5 if that zero is sharp. The strongest peak of energy loss can lie far higher. Over 8 eV ε₁ often grazes zero, so the plasmon can be many eV wide, and another zero could have counted. Its energy hasn't been tested against measurement."], "structure": {"cell": {"a": 3.952, "c": 11.917}, "sites": [["Ca", "1a", 0, 0, 0], ["Ti", "2g", 0, 0, 0.3342], ["Pd", "1c", 0.5, 0.5, 0], ["Pd", "2e", 0, 0.5, 0.5], ["Pd", "2h", 0.5, 0.5, 0.341], ["Pd", "4i", 0, 0.5, 0.1833]], "relaxed_in": "r²SCAN", "starting_structure": "a calculated one from the Alexandria database"}, "values": {"unscreened_plasma_energy_of_free_electrons_eV": 3.14, "least_unscreened_plasma_energy_over_polarisations_eV": 2.99, "polarisation_of_plasmon_and_onset": "none, as they are those of the mean ε", "lowest_plasmon_eV": 9.1, "interband_onset_eV": null, "reflectance_percent": {"450 nm": 58, "550 nm": 61, "633 nm": 66, "650 nm": 66}, "permittivity_at_633_nm": {"ε1": -4.8, "ε2": 38}, "dip_in_reflectance": {"wavelength_nm": 480, "reflectance_percent": 54}, "interband_ε2": {"0.5 eV": 39, "0.75 eV": 15, "1 eV": 16, "1.25 eV": 29, "1.5 eV": 46, "2 eV": 36, "3 eV": 23, "5 eV": 6.7}, "plasmonic_quality_−ε1/ε2_at_633_nm": 0.13, "colour_CIELAB": {"L*": 82, "a*": 4, "b*": 3, "C*": 6}, "sunlight_absorbed_by_an_opaque_piece_percent": 40, "daylight_through_a_10_nm_film_percent": 16, "width_of_hyperbolic_range_eV": 0.0, "absorption_of_a_small_sphere_in_water_um2_per_um3": {"400 to 700 nm": 9.9, "700 to 1350 nm": 2.2}, "mean_interband_ε2_from_800_to_2500_nm": 27}, "ground_state": {"method": "r²SCAN", "program": "dft", "energy_above_hull_meV_per_atom": 5, "magnetic_order": "none"}, "notes_on_the_results": {"notes": ["The free electrons' plasma energy is 3.14 eV (3.2 across c and 3.0 along c). The mean ε₁ first rises through zero at 0.67 eV, but with an ε₂ of 24 that is too damped to count as a plasmon. The lowest zero that is sharp, or has little loss, is the plasmon at 9.10 eV.", "Up to 8 eV, the mean ε₂ of the transitions between bands has a local peak of 48 at 1.7 eV. It is already over 1 at 0.3 eV, the lowest energy that is looked at, so no onset is given. A clear window, in which it stays under 1 just above the plasmon, is looked for only where the plasmon lies under 5 eV.", "At 633 nm, by axis, ε is −9.7 + 37i across c and 4.8 + 39i along c. Depending on the polarisation, it reflects 68% across c and 62% along c, a contrast of 5 points by the unrounded values.", "The absorption of a small sphere of it in water has no strong, clear peak between 0.5 and 5 eV, but rises to 80 μm² per μm³ by 5 eV. The sphere's plasmon needs ε₁ near −3.5 and a small ε₂.", "From 1.80 eV to 2.08 eV, ε₁ is negative for one polarisation and positive for another, and that is the widest of several such stretches. But to count as hyperbolic it has to be larger in size than ε₂ in both, and no such range is 0.05 eV wide. Within that stretch it comes nearest at 1.89 eV, where ε is −8.5 + 44i across c and 8.1 + 41i along c."]}, "run_times": {"this_property": ["r²SCAN single point with independent-particle optics (12 atoms, 324 k-points, 162-point k-mesh for the optics, 216 bands, k·p interpolation between the k-points): 3.9 min on 4 vCPUs (AMD EPYC)."]}}